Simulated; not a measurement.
{"material": "amorphous W₇₈Al₂₂", "nominal_atomic_percent": {"Al": 22.0, "W": 78.0}, "how_its_cells_were_made": "The learned potential PET-MAD-S 1.6 cooled 6 melts of about 100 atoms (starting temperature 3300 to 3400 K) at 37 to 340 K/ps, with its pressure corrected to DFT's, to 45% of their starting temperature, and then to 300 K in a few ps. VASP, in r²SCAN at one k-point, without spin, then relaxed each glass's atoms and volume at 0 K. So fast a quench leaves more disorder than a real glass has, and the composition may really crystallise or unmix.", "cell": "Number 4 of 5. One cell's values scatter about the glass's.", "atoms_in_the_cell": {"Al": 22, "W": 78}, "structure": {"method": "A learned potential's quench, relaxed in r²SCAN by VASP.", "cubic_cell_side_angstrom": 11.717, "positions_angstrom": {"Al": [[8.6, 10.98, 4.5], [1.5, 6.41, 0.33], [11.48, 0.28, 1.97], [10.38, 7.99, 1.04], [8.43, 3.62, 1.02], [9.43, 9.66, 8.95], [0.16, 0.63, 6.82], [9.73, 7.16, 7.51], [4.58, 0.14, 7.57], [2.63, 1.24, 6.06], [10.81, 6.91, 5.2], [8.86, 5.1, 9.05], [8.02, 7.25, 4.87], [6.47, 6.73, 6.97], [0.97, 8.81, 10.75], [4.3, 11.29, 4.86], [8.92, 3.75, 3.56], [3.83, 3.71, 1.31], [11.55, 5.08, 8.94], [6.62, 10.39, 1.46], [5.12, 8.37, 1.96], [0.34, 2.41, 9.07]], "W": [[9.99, 8.75, 3.69], [0.53, 7.14, 2.77], [6.38, 9.94, 8.75], [0.98, 2.03, 4.05], [9.26, 0.05, 6.98], [5.24, 2.42, 5.72], [4.46, 4.52, 3.89], [7.77, 2.13, 5.36], [7.06, 1.22, 0.71], [9.56, 1.19, 0.23], [0.96, 5.9, 6.71], [9.47, 4.68, 5.99], [0.96, 8.72, 4.87], [10.66, 10.41, 11.35], [2.39, 6.23, 4.58], [10.25, 7.24, 10.19], [2.01, 1.66, 1.47], [3.38, 8.11, 11.66], [0.43, 1.09, 11.24], [10.97, 5.27, 1.08], [2.58, 3.77, 5.46], [7.68, 7.9, 2.2], [3.87, 10.71, 2.17], [9.26, 10.48, 1.9], [3.45, 8.83, 4.05], [2.31, 0.66, 8.74], [3.69, 1.92, 3.52], [6.21, 5.35, 9.37], [11.14, 11.15, 4.4], [4.73, 7.58, 9.16], [6.44, 5.45, 2.07], [4.17, 5.22, 7.12], [0.67, 9.57, 1.94], [4.59, 1.16, 0.99], [8.45, 6.09, 0.05], [5.05, 9.98, 11.18], [6.88, 4.84, 4.91], [4.92, 2.96, 8.73], [8.92, 1.34, 2.77], [6.36, 0.47, 3.43], [3.32, 9.86, 9.06], [9.43, 6.16, 3.0], [5.84, 3.62, 11.55], [5.13, 0.7, 10.14], [10.3, 1.98, 4.96], [0.51, 8.21, 8.04], [7.05, 3.88, 7.37], [7.72, 2.75, 10.08], [7.65, 7.6, 9.18], [10.74, 9.67, 6.48], [1.9, 11.27, 3.79], [3.64, 6.34, 2.12], [5.28, 7.03, 4.48], [3.04, 7.71, 6.83], [5.84, 6.89, 11.62], [4.95, 9.31, 6.51], [2.15, 6.69, 9.35], [2.2, 10.27, 6.57], [6.64, 11.37, 6.09], [11.57, 4.57, 4.2], [7.79, 11.34, 10.55], [3.1, 2.36, 10.67], [8.14, 8.81, 11.36], [0.25, 10.72, 8.94], [7.12, 1.19, 8.1], [9.89, 0.75, 9.41], [6.32, 9.51, 4.03], [2.34, 4.04, 8.47], [11.12, 2.85, 1.85], [6.37, 2.92, 2.78], [1.15, 3.92, 11.28], [2.55, 11.16, 11.36], [0.39, 3.29, 6.68], [3.76, 5.19, 10.64], [10.29, 3.5, 10.73], [1.73, 4.43, 2.51], [9.65, 2.79, 7.74], [8.03, 9.16, 6.61]]}}, "density": {"method": "The volume that VASP's r²SCAN gave after the learned potential's quench.", "known_error": "Against 31 measured amorphous metals it was 3% high on average, and its root-mean-square error in a change was 9%.", "g_per_cm3": 15.4}, "resistivity": {"method": "Calculated by the Kubo–Greenwood formula, in r²SCAN without spin, by our plane-wave PAW DFT code, at 500 eV on a shifted 3×3×3 mesh. The formula's delta function is broadened to a half-width of 0.1 eV at 1/e of its height. The conductivity is averaged over the axes. The structure is VASP's relaxed one, with no thermal motion, so the temperature enters only by the Fermi function. Spin–orbit coupling, localisation beyond the cell, and a real sample's impurities, voids and surfaces are left out.", "known_error": "It narrowly missed our bar on 93 measured amorphous metals with under 40% of Mn, Fe and Co. It was about 10% low on average, and the root-mean-square error of the logarithm was 26% (32% among films), against 53% for one constant. By a split made afterwards, the 71 that are based on transition metals give 21% against 28%, with 83% of clearly different pairs in the right order, where our bar is 85%. All ten that measure over 300 µΩ cm came out at 0.4 to 0.7 of that. Only one of the 93 held nitrogen, and none was a boride or phosphide of an early transition metal.", "at_300_k_microohm_cm": 177.0, "at_other_broadenings_microohm_cm": {"0.05 eV": 176.0, "0.2 eV": 177.0, "0.4 eV": 160.0}, "notes_on_the_results": {"cautions": ["Among the checked alloys that were calculated at 100 to 200 µΩ cm, one constant did as well as this method (22%), so a small difference from another such alloy may not be real."]}}, "density_of_states": {"method": "Our sums over the same levels, in r²SCAN without spin, by our plane-wave PAW DFT code, each broadened by exp(−x²/s²) with s = 0.15 eV, and counting both spins.", "known_error": "It wasn't checked against measurements. A measured Sommerfeld coefficient is larger than the bare one, by the electrons' coupling to vibrations and spins.", "at_the_fermi_level_per_ev_and_atom": 0.54}, "run_times": ["r²SCAN ground state and Kubo–Greenwood sums in our DFT code (100 atoms): 214 s on 16 vCPUs (AMD EPYC)."]}